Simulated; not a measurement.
{"formula": "Rb4KF5", "space_group": "I4/m", "property": "relaxed structure and formation energy", "method": {"name": "r²SCAN", "program": "dft", "known_error": "On oxides and halides in our tests, it missed measured formation enthalpies by 0.07 eV per atom and volumes by 1% on average. Its competing phases and elements may have used any of our builds. Put on one zero, their energies agreed within 0.13 meV per atom in nine of ten, but about one magnetic run in fifty ended in another state."}, "notes": ["A learned potential took the relaxation's first steps, and DFT finished it. No distortion of lower symmetry was looked for, except any that an order of spins or orbitals brings, so the crystal may be unstable against one.", "The hull is built from a list of measured and predicted phases of these elements, in the same method. Most of those were relaxed by a learned potential and then loosely by DFT, which in a few left the potential's cell as it was.", "A label such as F1 counts that element's sites, in the structure's order.", "The formation energy is relative to bcc Rb, bcc K and F₂ molecules.", "The gap of a halide in r²SCAN is typically 25 to 35% too narrow, by our tests."], "values": {"formation_energy_eV_per_atom": -2.877, "energy_above_hull_meV_per_atom": 5, "cohesive_energy_eV_per_atom": 3.7, "band_gap_eV": 6.43, "gap_is_direct": false, "least_direct_gap_eV": 6.46, "density_g_per_cm3": 3.65, "volume_Å3_per_atom": 21.67, "magnetic_order": "none", "dimensions_of_bonding": 3, "is_polar": false, "nearest_neighbours_Å": {"K–F": 2.69, "Rb–F": 2.77}, "neighbours": {"Rb": "6 F at 2.77 to 2.87 Å [RbF₆ octahedron, angles 86 to 92°]", "K": "6 F (4 at 2.69 and 2 at 2.79 Å) [KF₆ octahedron]", "F1": "4 Rb at 2.77 Å and 2 K at 2.79 Å", "F2": "1 K at 2.69 Å and 5 Rb (2 at 2.79, 2 at 2.80 and 1 at 2.87 Å)"}, "shortest_distances_of_other_pairs_Å": {"Rb–Rb": 3.92, "Rb–K": 3.93}, "lowest_mixture_of_other_formulas": [{"formula": "RbF", "space_group": "Fm-3m", "share_of_atoms": 0.8, "formation_energy_eV_per_atom": -2.87, "structure_is_from": "the Materials Project"}, {"formula": "KF", "space_group": "Fm-3m", "share_of_atoms": 0.2, "formation_energy_eV_per_atom": -2.929, "structure_is_from": "the Materials Project"}], "energy_above_that_mixture_meV_per_atom": 5}, "structure": {"cell": {"a": 8.812, "c": 5.583}, "sites": [["Rb", "8h", 0.2011, 0.4017, 0], ["K", "2a", 0, 0, 0], ["F", "2b", 0, 0, 0.5], ["F", "8h", 0.0962, 0.7099, 0]], "relaxed_in": "r²SCAN", "before_relaxation": {"source": "a calculated one, made by putting other elements into a structure from the Materials Project or the Crystallography Open Database and relaxing it with the learned potential PET-OMat", "space_group": "I4/m", "cell": {"a": 8.981, "c": 5.691}, "sites": [["Rb", "8h", 0.2013, 0.4, 0], ["K", "2a", 0, 0, 0], ["F", "2b", 0, 0, 0.5], ["F", "8h", 0.095, 0.7082, 0]]}}, "notes_on_the_results": {"notes": ["Another structure of this formula, one from Alexandria in space group Immm, is level with the crystal, and has nearly the same volume.", "No moments survive from a start with parallel spins.", "The band gap is indirect, from the zone-boundary point k = (1, 0, 0) to Γ. The least direct gap lies at Γ. Here k is in the reciprocal axes of the conventional cell."]}, "run_times": {"relaxation_and_ground_state": ["The learned potential PET-MAD, first guess at the structure, which DFT may not use (10 atoms): 11 s on 4 vCPUs (Intel Xeon).", "r²SCAN single point, 2 runs (10 atoms): 7 s (45 k-points, spin-polarised) and 9 s (180 k-points) on 4 vCPUs (AMD EPYC).", "r²SCAN relaxation (10 atoms, 45 k-points, 4 steps): 7 s on 4 vCPUs (AMD EPYC).", "r²SCAN single point with band energies, 2 runs (10 atoms, 45 k-points): 5 s (bands at 6 k-points) and 11 s (bands at 42 k-points) on 4 vCPUs (AMD EPYC).", "Together these used 3.3 vCPU-minutes."]}}